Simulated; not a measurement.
{"formula": "Ba3P3O10Cl", "space_group": "Pca2_1", "property": "the band gap in LAK, TASK, mTASK or HLE17, semilocal stand-ins for a hybrid", "method": {"name": "a meta-GGA made for gaps, starting from the crystal as relaxed in r²SCAN", "program": "VASP 6.6.1", "settings": {"functional": "mTASK"}, "run_in": "mTASK", "in_general": "Each meta-GGA is self-consistent on the ground state's structure and magnetic order, without spin–orbit coupling. Against measured gaps, our mean signed errors for s–p semiconductors and for insulators over 4.5 eV were: TASK +0.1 and −0.5 eV, mTASK +0.4 and +0.5, LAK −0.2 and −2.4, HLE17 −0.3 and −1.7, and r²SCAN −0.6 and −2.5. All were low for oxides with empty d shells, and TASK averaged −0.7 in oxides and fluorides. VASP gives the levels, and our own scripts find the band edges. Any check in GPAW calls Libxc through a wrapper of our own for LAK and HLE17, and makes some of its PAW files afresh."}, "structure": {"cell": {"a": 14.265, "b": 5.607, "c": 14.203}, "sites": [["Ba", "4a", 0.0582, 0.0126, 0], ["Ba", "4a", 0.1838, 0.5013, 0.4265], ["Ba", "4a", 0.2027, 0.9981, 0.7127], ["P", "4a", 0.0327, 0.4997, 0.6537], ["P", "4a", 0.0833, 0.5132, 0.8605], ["P", "4a", 0.1789, 0.4904, 0.1306], ["O", "4a", 0.0085, 0.5159, 0.9361], ["O", "4a", 0.0243, 0.5377, 0.7637], ["O", "4a", 0.0484, 0.2415, 0.6315], ["O", "4a", 0.0686, 0.4099, 0.1247], ["O", "4a", 0.0988, 0.6769, 0.6103], ["O", "4a", 0.1381, 0.2809, 0.8577], ["O", "4a", 0.1469, 0.731, 0.8652], ["O", "4a", 0.1864, 0.7347, 0.0854], ["O", "4a", 0.2096, 0.4855, 0.2322], ["O", "4a", 0.2219, 0.2904, 0.072], ["Cl", "4a", 0.1204, 0.9979, 0.3605]], "relaxed_in": "r²SCAN", "starting_structure": "a measured one from the Crystallography Open Database"}, "values": {"band_gap_in_mTASK_in_eV": 8.93, "excess_of_the_least_direct_gap_over_the_band_gap_in_mTASK_in_eV": 0}, "notes_on_the_results": {"notes": ["Band gap in mTASK, by VASP, on the structure that r²SCAN gave: 8.93 eV, direct, at Γ.", "Band gap in r²SCAN itself, by our DFT code in the ground state: 6.02 eV, direct, at Γ."]}, "run_times": {"this_calculation": ["VASP, mTASK ground state and band-edge search (68 atoms, 8 k-points): 1.8 h on 16 vCPUs (AMD EPYC)."]}}